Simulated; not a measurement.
{"formula": "YP", "space_group": "Fm-3m", "property": "Seebeck coefficient against doping and temperature", "of": {"carriers": "electrons"}, "method": {"name": "Boltzmann equation at a constant relaxation time, on r²SCAN's bands with spin–orbit coupling", "program": "The DFT code and BoltzTraP2 26.3.1", "known_error": "In our tests on six undoped semimetals at 300 K, it had the wrong sign in four, and missed the measured coefficients by 9 to 177 μV/K. In later tests with the DFT code on ScAs and WSi₂, whose bands overlap by over 1 eV, it had the right signs, and missed their small coefficients by up to 7 μV/K. Our only test on a doped crystal whose bands overlap by over 0.1 eV in r²SCAN was Cu₃SbSe₄, which is really a semiconductor, and there it missed measured coefficients by up to 340 μV/K."}, "notes": ["BoltzTraP2 interpolated the bands from 451 k-points that symmetry leaves distinct, and misses further points near the edges by about 1 meV.", "Each mass is that of one parabolic band with as many electrons and the same conductivity or Seebeck coefficient. Those are of the electrons alone, and count the undoped crystal's own among them.", "While one sign of carrier conducts, the coefficient depends on how the relaxation time changes with energy, and not on its length. The second set of values has scattering in proportion to the density of states, which in doped crystals missed measurements by more, nearly always falling short, and sometimes had the wrong sign. Among undoped semimetals it had the measured sign in CoSi, NbP, NbAs, TaAs and ScAs, but on r²SCAN's bands not in Fe₂VAl.", "Doping only moves the Fermi level in the static crystal's bands, which is crude at 10²¹ per cm³. Phonon drag and polarons are left out, and whether the crystal can be so doped or so heated isn't calculated."], "caution": "Some of these results are doubtful; see the notes after them.", "structure": {"cell": {"a": 5.683}, "sites": [["Y", "4a", 0, 0, 0], ["P", "4b", 0.5, 0.5, 0.5]], "relaxed_in": "r²SCAN", "starting_structure": "a measured one from the Crystallography Open Database"}, "values": {"net_doping_per_cm3": [1e+18, 1e+19, 1e+20, 1e+21], "seebeck_coefficient_microvolt_per_K": {"300 K": [-6, -6, -8, -18], "600 K": [-12, -12, -16, -33], "900 K": [-16, -16, -22, -47]}, "seebeck_coefficient_with_scattering_by_density_of_states_microvolt_per_K": {"300 K": [-6, -6, -8, -9], "600 K": [-13, -13, -15, -17], "900 K": [-18, -18, -21, -24]}, "conductivity_over_relaxation_time_1e18_per_ohm_m_s": {"300 K": [58, 58, 59, 100], "600 K": [60, 60, 61, 100], "900 K": [63, 63, 65, 110]}, "undoped_seebeck_coefficient_microvolt_per_K": {"300 K": -6, "600 K": -12, "900 K": -16}, "undoped_seebeck_coefficient_with_scattering_by_density_of_states_microvolt_per_K": {"300 K": -6, "600 K": -13, "900 K": -18}, "undoped_conductivity_over_relaxation_time_1e18_per_ohm_m_s": {"300 K": 58, "600 K": 60, "900 K": 63}, "undoped_carriers_of_each_sign_per_cm3": {"300 K": 2.4e+20, "600 K": 2.6e+20, "900 K": 2.9e+20}, "fermi_level_above_the_conduction_band_bottom_eV": {"300 K": [0.26, 0.26, 0.29, 0.57], "600 K": [0.26, 0.26, 0.29, 0.57], "900 K": [0.26, 0.26, 0.29, 0.56]}, "conductivity_mass_in_electron_masses": {"300 K": [0.2, 0.2, 0.2, 0.27], "600 K": [0.2, 0.2, 0.21, 0.28], "900 K": [0.22, 0.22, 0.22, 0.28]}, "seebeck_mass_in_electron_masses": {"300 K": [0.5, 0.5, 0.51, 0.61], "600 K": [0.51, 0.51, 0.52, 0.62], "900 K": [0.53, 0.53, 0.54, 0.63]}, "highest_power_factor_over_relaxation_time_1e10_W_per_m_K2_s": {"300 K": 3.2, "600 K": 12, "900 K": 23}, "doping_at_that_power_factor_per_cm3": {"300 K": 1e+21, "600 K": 1e+21, "900 K": 1e+21}, "seebeck_coefficient_at_that_power_factor_microvolt_per_K": {"300 K": -18, "600 K": -33, "900 K": -47}, "overlap_of_these_bands_eV": 0.56}, "ground_state": {"method": "r²SCAN", "program": "dft", "energy_above_hull_meV_per_atom": 0, "magnetic_order": "none"}, "notes_on_the_results": {"notes": ["The undoped crystal's own electrons and holes change the coefficient by 10 μV/K or more up to 10²⁰ per cm³ at 300 K, up to 10²⁰ at 600 K and up to 10²⁰ at 900 K, and the second set's often at heavier doping and lower temperature too. Those values hang on the overlap, and on giving electrons and holes the same relaxation time. r²SCAN can close a real gap. HSE06 gives these bands no gap.", "The bands have an overlap of 0.56 eV, against an overlap of 0.53 eV without spin–orbit coupling. A narrow gap or an overlap can change much with the method, and these results with it.", "Within 0.3 eV of their bottom, the conduction bands have minima at X (3 valleys). Valleys with a barrier of under 15 meV between them count as one.", "If the real crystal has a gap, even HSE06 may leave it too narrow or closed, since the structure was relaxed without one, which can move the bonds that set it.", "The undoped values hang on the overlap, and the coefficient above all on the assumption that electrons and holes have the same relaxation time.", "The highest power factor is sought among the dopings of 10¹⁷ to 10²¹ per cm³ that give the coefficient the carriers' own sign, and leave the Fermi level within 0.5 eV of the overlap. At 300, 600 and 900 K it is still rising at one of those limits. At 300, 600 and 900 K its coefficient is under 100 μV/K in size, so the carriers' own conduction of heat would leave a poor thermoelectric."]}, "run_times": {"this_property": ["r²SCAN+SOC single point with band energies, 4 runs (2 atoms, 10×10×10 k-mesh): from 6 s (bands at 81 k-points) to 9 s (bands at 239 k-points) on 4 vCPUs (AMD EPYC), summing to 31 s.", "BoltzTraP2, band interpolation and Boltzmann transport (2 atoms, 4 bands, 451 irreducible k-points): 29 s on 4 vCPUs (AMD EPYC).", "BoltzTraP2, band interpolation and search for valleys (2 atoms, 4 bands, 451 irreducible k-points): 35 s on 4 vCPUs (AMD EPYC).", "Together these used 6.3 vCPU-minutes."]}}